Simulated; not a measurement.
{"formula": "Rb8Fe2O7", "space_group": "P2_1/c", "property": "electronic permittivity and Born charges", "method": {"name": "HSE06 perturbation theory, with the ions held, on the structure from r²SCAN+U (U = 2.5 eV on Fe), in its magnetic order and averaged over that order's domains", "program": "dft", "known_error": "In our tests of HSE06 on 15 magnetic insulators, beside four in which it gave no value or didn't finish, the electronic permittivity was typically 6% from the measured one, and no crystal's mean error was much over 10%, except in two compounds of Eu, whose values were 20 and 51% too high."}, "notes": ["The indices and the reflectance, at normal incidence, hold well below the gap and above the vibrations, and the polarisability is by Clausius and Mossotti's relation. A single permittivity is a mean over directions, and the single index and the reflectance follow from the mean electronic permittivity. The principal indices are listed lowest first, and the birefringence is their spread.", "Tensors have x along a and y in the plane of a and b, and a Born tensor is that of the atom at its site's listed position, with a row for each direction of the field. An element's sites are numbered in the structure's order.", "The structure's stability wasn't tested in HSE06.", "The remaining notes are on the crystal's structure and ground state.", "In our tests on oxides, the gap in r²SCAN with a U missed measured ones by 0.5 eV on average, and was about as often too wide as too narrow.", "r²SCAN+U can choose the wrong magnetic order, or give one to a crystal that really has none."], "values": {"electronic_permittivity": 2.97, "refractive_index": 1.72, "principal_refractive_indices": [1.716, 1.719, 1.73], "birefringence": 0.014, "reflectance_below_the_gap": 0.07, "electronic_polarisability_Å3_per_formula_unit": 34.7, "electronic_permittivity_tensor": [[2.95, 0, 0], [0, 2.96, 0], [0, 0, 2.99]], "born_charges_e": [{"site": "Rb1", "mean": 1.2, "tensor": [[1.09, -0.17, 0.17], [-0.12, 1.27, 0.08], [0.2, 0.03, 1.25]]}, {"site": "Rb2", "mean": 1.16, "tensor": [[1.06, -0.05, -0.04], [0.04, 1.03, 0.01], [-0.05, 0.01, 1.4]]}, {"site": "Rb3", "mean": 1.22, "tensor": [[1.0, -0.14, -0.18], [-0.18, 1.39, 0.11], [-0.19, 0.06, 1.26]]}, {"site": "Rb4", "mean": 1.2, "tensor": [[1.67, 0.07, 0.01], [0.06, 1.0, -0.01], [0.01, -0.02, 0.93]]}, {"site": "Fe", "mean": 2.41, "tensor": [[2.38, -0.01, 0.02], [0.04, 2.38, -0.07], [-0.01, -0.03, 2.47]]}, {"site": "O1", "mean": -2.02, "tensor": [[-1.84, 0.88, 0], [1.06, -2.84, 0], [-0.01, 0.02, -1.39]]}, {"site": "O2", "mean": -2.08, "tensor": [[-2.08, -0.54, 0.08], [-0.65, -2.5, 0.06], [0.08, 0.06, -1.66]]}, {"site": "O3", "mean": -2.04, "tensor": [[-2.03, 0.08, 0.61], [0, -1.6, 0.2], [0.61, 0.1, -2.48]]}, {"site": "O4", "mean": -2.06, "tensor": [[-2.16, 0.02, -0.67], [-0.02, -1.55, -0.14], [-0.65, -0.05, -2.47]]}]}, "structure": {"cell": {"a": 6.975, "b": 17.394, "c": 6.916, "beta": 118.98}, "sites": [["Rb", "4e", 0.2188, 0.1904, 0.4533], ["Rb", "4e", 0.2293, 0.5046, 0.9601], ["Rb", "4e", 0.235, 0.7109, 0.9507], ["Rb", "4e", 0.3623, 0.0806, 0.0051], ["Fe", "4e", 0.142, 0.5965, 0.5012], ["O", "2a", 0, 0, 0], ["O", "4e", 0.0425, 0.1763, 0.9956], ["O", "4e", 0.1651, 0.6042, 0.2398], ["O", "4e", 0.4197, 0.5997, 0.7586]], "relaxed_in": "r²SCAN+U (U = 2.5 eV on Fe)", "starting_structure": "a calculated one from the Materials Project"}, "ground_state": {"method": "r²SCAN+U", "program": "dft", "energy_above_hull_meV_per_atom": 0, "magnetic_order": "antiferromagnetic"}, "run_times": {"this_property": ["HSE06 single point (68 atoms, 4 k-points, spin-polarised): 3.8 min on 16 vCPUs (Intel Xeon).", "HSE06 DFPT permittivity and Born charges with their ground state (68 atoms, 4 k-points, further k-points of its own for the field's response, spin-polarised): 91 min on 32 vCPUs (Intel Xeon).", "Together these used 49 vCPU-hours."]}}